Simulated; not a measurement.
{"formula": "Sr2LaIn2Sb4", "space_group": "C2/m", "property": "Bader charges", "method": {"name": "r²SCAN+rVV10, with Bader's analysis of the density", "program": "our DFT code", "known_error": "In our tests on over 100 crystals, our DFT code's and VASP's mean charges of an element differed by 0.01 e in the median, and by about 0.3 e at most, in perchlorates, where our DFT code's match a calculation with all the electrons."}, "notes": ["Sites are numbered by element in the order of the structure's list, and are given only where an element's atoms differ by 0.05 e or more.", "A Bader charge is not an oxidation state: in a salt it's usually smaller, and in an alloy it also counts how the atoms share the space.", "Our own script averages the atoms' charges, and gives any maximum of the density on a bond between two like atoms of a non-metal or metalloid to those atoms.", "Electrons between the atoms, as in an electride, count as an atom's unless the density has a maximum there.", "The values leave out spin–orbit coupling."], "structure": {"cell": {"a": 16.503, "b": 4.697, "c": 7.944, "beta": 107.66}, "sites": [["Sr", "4i", 0.1281, 0, 0.5656], ["La", "2a", 0, 0, 0], ["In", "4i", 0.3314, 0, 0.0002], ["Sb", "4i", 0.2134, 0, 0.2236], ["Sb", "4i", 0.5112, 0, 0.7185]], "relaxed_in": "r²SCAN+rVV10", "starting_structure": "a calculated one from the Alexandria database"}, "values": {"mean_charges_e": {"Sr": 1.43, "La": 1.51, "In": 0.26, "Sb": -1.22}, "charges_of_unlike_sites_e": {"Sb1": -1.1, "Sb2": -1.34}, "mean_basin_volumes_Å3": {"Sr": 22.0, "La": 24.4, "In": 25.5, "Sb": 43.5}}, "ground_state": {"method": "r²SCAN+rVV10", "program": "our DFT code", "energy_above_hull_meV_per_atom": 106, "magnetic_order": "none"}, "run_times": {"this_property": ["Our DFT code, r²SCAN+rVV10 single point with Bader charges (9 atoms, 324 k-points): 19 s on 16 vCPUs (AMD EPYC)."]}}